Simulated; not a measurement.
{"formula": "BaCa3Au2", "space_group": "C2/m", "property": "Bader charges", "method": {"name": "r²SCAN, with Bader's analysis of the density", "program": "our DFT code", "known_error": "In our tests on over 100 crystals, our DFT code's and VASP's mean charges of an element differed by 0.01 e in the median, and by about 0.3 e at most, in perchlorates, where our DFT code's match a calculation with all the electrons."}, "notes": ["Sites are numbered by element in the order of the structure's list, and are given only where an element's atoms differ by 0.05 e or more.", "A Bader charge is not an oxidation state: in a salt it's usually smaller, and in an alloy it also counts how the atoms share the space.", "Our own script averages the atoms' charges, and gives any maximum of the density on a bond between two like atoms of a non-metal or metalloid to those atoms.", "Electrons between the atoms, as in an electride, count as an atom's unless the density has a maximum there.", "The values leave out spin–orbit coupling."], "values": {"mean_charges_e": {"Ba": 1.13, "Ca": 1.12, "Au": -2.24}, "charges_of_unlike_sites_e": {"Ca1": 1.01, "Ca2": 1.24, "Ca3": 1.1, "Au1": -2.71, "Au2": -1.77}, "mean_basin_volumes_Å3": {"Ba": 32.0, "Ca": 22.1, "Au": 52.5}}, "structure": {"cell": {"a": 19.342, "b": 4.296, "c": 10.787, "beta": 114.82}, "sites": [["Ba", "4i", 0.1197, 0, 0.1583], ["Ca", "4i", 0.033, 0, 0.687], ["Ca", "4i", 0.3227, 0, 0.0909], ["Ca", "4i", 0.3368, 0, 0.461], ["Au", "4i", 0.2188, 0, 0.7644], ["Au", "4i", 0.4807, 0, 0.1226]], "relaxed_in": "r²SCAN", "starting_structure": "a calculated one from the Alexandria database"}, "ground_state": {"method": "r²SCAN", "program": "our DFT code", "energy_above_hull_meV_per_atom": 65, "magnetic_order": "none"}, "run_times": {"this_property": ["Our DFT code, r²SCAN single point with Bader charges (12 atoms, 240 k-points): 25 s on 16 vCPUs (Intel Xeon)."]}}